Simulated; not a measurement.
{"series": "dissociative adsorption, as the crystal changes (reaction: SiHCl₃(g) → SiHCl₂* + Cl*; face: (001)-2×1; cover of the other sites: none; site: whichever two nearby dimer atoms give the lowest path; strain: strained by +1.5% in its plane)", "what_changes": "the crystal", "about": "These values are gathered from the members' own records, and the series may have further members that aren't given here. A pair of members is compared in the methods that have both. The methods disagree on it if two put it in opposite orders, each by more than any stated margin, and it's otherwise too close to tell if one is within that margin. Signs are counted likewise. A percentage is null where the mean size is within the margin. Agreement between methods doesn't show that they're right.", "quantities": [{"quantity": "the barrier from the lowest earlier minimum on the surface to the saddle, in eV", "methods_and_checks": ["Plane-wave PAW DFT on slabs in the DFT code, with no zero-point terms. A learned potential proposed the structures, r²SCAN+rVV10 converged them, and any other method is a single point on those. This sort of step missed our check against measurements. Against 3 measured activation energies of hydrides' and HCl's sticking on Si(001) and Ge(001), with zero-point terms added and the lowest of our mechanisms for each, r²SCAN+rVV10 was off by 0.33 eV on average (98% of their mean size), and too low in each. On the same structures the error was 0.26 eV (77%) in HSE06-D3(BJ), 0.21 eV (62%) in rev-vdW-DF2, 0.19 eV (57%) in RPBE. An apparent activation energy of sticking is only a rough measure of the saddle's energy from the gas. RPBE has no dispersion term, so can put a state that dispersion binds, as it does a large adsorbed molecule, far too high. The methods' agreement is therefore also counted without it."], "members": [{"member": "Ge, at whichever two nearby dimer atoms give the lowest path (bare Ge and bare Ge)", "r²SCAN+rVV10": 0.06, "HSE06-D3(BJ)": 0.06, "rev-vdW-DF2": 0.1, "RPBE": 0.22}, {"member": "Si, at whichever two nearby dimer atoms give the lowest path (bare Si and bare Si)", "note": "Its own record lists a doubt.", "r²SCAN+rVV10": 0.12, "HSE06-D3(BJ)": 0.08, "rev-vdW-DF2": 0.14, "RPBE": 0.22}], "agreement": {"margin": 0.03, "all methods but RPBE": {"on_each_member's_sign": {"agree": 2, "disagree": 0}, "on_each_pair's_order": {"agree": 0, "disagree": 0, "too_close_to_tell": 1}}, "all methods": {"on_each_member's_sign": {"agree": 2, "disagree": 0}, "on_each_pair's_order": {"agree": 0, "disagree": 0, "too_close_to_tell": 1}}, "HSE06-D3(BJ) against r²SCAN+rVV10": {"on_each_member's_sign": {"agree": 2, "disagree": 0}, "on_each_pair's_order": {"agree": 0, "disagree": 0, "too_close_to_tell": 1}, "mean_difference": -0.02, "mean_absolute_difference_as_percent_of_the_mean_size": 22.2, "mean_absolute_difference_in_changes_between_members_as_percent_of_their_mean_size": 66.7}, "rev-vdW-DF2 against r²SCAN+rVV10": {"on_each_member's_sign": {"agree": 2, "disagree": 0}, "on_each_pair's_order": {"agree": 1, "disagree": 0}, "mean_difference": 0.03, "mean_absolute_difference_as_percent_of_the_mean_size": 33.3, "mean_absolute_difference_in_changes_between_members_as_percent_of_their_mean_size": 33.3}, "RPBE against r²SCAN+rVV10": {"on_each_member's_sign": {"agree": 2, "disagree": 0}, "on_each_pair's_order": {"agree": 0, "disagree": 0, "too_close_to_tell": 1}, "mean_difference": 0.13, "mean_absolute_difference_as_percent_of_the_mean_size": 144.4, "mean_absolute_difference_in_changes_between_members_as_percent_of_their_mean_size": 100.0}}}, {"quantity": "the largest rise on the whole way from the reactants to the products, any desorption included, in eV", "methods_and_checks": ["Plane-wave PAW DFT on slabs in the DFT code, with no zero-point terms. A learned potential proposed the structures, r²SCAN+rVV10 converged them, and any other method is a single point on those. This sort of step missed our check against measurements. Against 3 measured activation energies of hydrides' and HCl's sticking on Si(001) and Ge(001), with zero-point terms added and the lowest of our mechanisms for each, r²SCAN+rVV10 was off by 0.33 eV on average (98% of their mean size), and too low in each. On the same structures the error was 0.26 eV (77%) in HSE06-D3(BJ), 0.21 eV (62%) in rev-vdW-DF2, 0.19 eV (57%) in RPBE. An apparent activation energy of sticking is only a rough measure of the saddle's energy from the gas. RPBE has no dispersion term, so can put a state that dispersion binds, as it does a large adsorbed molecule, far too high. The methods' agreement is therefore also counted without it."], "members": [{"member": "Ge, at whichever two nearby dimer atoms give the lowest path (bare Ge and bare Ge)", "r²SCAN+rVV10": 0.06, "HSE06-D3(BJ)": 0.06, "rev-vdW-DF2": 0.1, "RPBE": 0.58}, {"member": "Si, at whichever two nearby dimer atoms give the lowest path (bare Si and bare Si)", "note": "Its own record lists a doubt.", "r²SCAN+rVV10": 0.12, "HSE06-D3(BJ)": 0.08, "rev-vdW-DF2": 0.14, "RPBE": 0.36}], "agreement": {"margin": 0.03, "all methods but RPBE": {"on_each_member's_sign": {"agree": 2, "disagree": 0}, "on_each_pair's_order": {"agree": 0, "disagree": 0, "too_close_to_tell": 1}}, "all methods": {"on_each_member's_sign": {"agree": 2, "disagree": 0}, "on_each_pair's_order": {"agree": 0, "disagree": 1}}, "HSE06-D3(BJ) against r²SCAN+rVV10": {"on_each_member's_sign": {"agree": 2, "disagree": 0}, "on_each_pair's_order": {"agree": 0, "disagree": 0, "too_close_to_tell": 1}, "mean_difference": -0.02, "mean_absolute_difference_as_percent_of_the_mean_size": 22.2, "mean_absolute_difference_in_changes_between_members_as_percent_of_their_mean_size": 66.7}, "rev-vdW-DF2 against r²SCAN+rVV10": {"on_each_member's_sign": {"agree": 2, "disagree": 0}, "on_each_pair's_order": {"agree": 1, "disagree": 0}, "mean_difference": 0.03, "mean_absolute_difference_as_percent_of_the_mean_size": 33.3, "mean_absolute_difference_in_changes_between_members_as_percent_of_their_mean_size": 33.3}, "RPBE against r²SCAN+rVV10": {"on_each_member's_sign": {"agree": 2, "disagree": 0}, "on_each_pair's_order": {"agree": 0, "disagree": 1}, "mean_difference": 0.38, "mean_absolute_difference_as_percent_of_the_mean_size": 422.2, "mean_absolute_difference_in_changes_between_members_as_percent_of_their_mean_size": 466.7}}}, {"quantity": "the saddle's energy from the gas, in eV", "methods_and_checks": ["Plane-wave PAW DFT on slabs in the DFT code, with no zero-point terms. A learned potential proposed the structures, r²SCAN+rVV10 converged them, and any other method is a single point on those. This sort of step missed our check against measurements. Against 3 measured activation energies of hydrides' and HCl's sticking on Si(001) and Ge(001), with zero-point terms added and the lowest of our mechanisms for each, r²SCAN+rVV10 was off by 0.33 eV on average (98% of their mean size), and too low in each. On the same structures the error was 0.26 eV (77%) in HSE06-D3(BJ), 0.21 eV (62%) in rev-vdW-DF2, 0.19 eV (57%) in RPBE. An apparent activation energy of sticking is only a rough measure of the saddle's energy from the gas. RPBE has no dispersion term, so can put a state that dispersion binds, as it does a large adsorbed molecule, far too high. The methods' agreement is therefore also counted without it."], "members": [{"member": "Ge, at whichever two nearby dimer atoms give the lowest path (bare Ge and bare Ge)", "r²SCAN+rVV10": -0.43, "HSE06-D3(BJ)": -0.62, "rev-vdW-DF2": -0.32, "RPBE": 0.58}, {"member": "Si, at whichever two nearby dimer atoms give the lowest path (bare Si and bare Si)", "note": "Its own record lists a doubt.", "r²SCAN+rVV10": -0.27, "HSE06-D3(BJ)": -0.44, "rev-vdW-DF2": -0.25, "RPBE": 0.36}], "agreement": {"margin": 0.03, "all methods but RPBE": {"on_each_member's_sign": {"agree": 2, "disagree": 0}, "on_each_pair's_order": {"agree": 1, "disagree": 0}}, "all methods": {"on_each_member's_sign": {"agree": 0, "disagree": 2}, "on_each_pair's_order": {"agree": 0, "disagree": 1}}, "HSE06-D3(BJ) against r²SCAN+rVV10": {"on_each_member's_sign": {"agree": 2, "disagree": 0}, "on_each_pair's_order": {"agree": 1, "disagree": 0}, "mean_difference": -0.18, "mean_absolute_difference_as_percent_of_the_mean_size": 51.4, "mean_absolute_difference_in_changes_between_members_as_percent_of_their_mean_size": 12.5}, "rev-vdW-DF2 against r²SCAN+rVV10": {"on_each_member's_sign": {"agree": 2, "disagree": 0}, "on_each_pair's_order": {"agree": 1, "disagree": 0}, "mean_difference": 0.065, "mean_absolute_difference_as_percent_of_the_mean_size": 18.6, "mean_absolute_difference_in_changes_between_members_as_percent_of_their_mean_size": 56.2}, "RPBE against r²SCAN+rVV10": {"on_each_member's_sign": {"agree": 0, "disagree": 2}, "on_each_pair's_order": {"agree": 0, "disagree": 1}, "mean_difference": 0.82, "mean_absolute_difference_as_percent_of_the_mean_size": 234.3, "mean_absolute_difference_in_changes_between_members_as_percent_of_their_mean_size": 237.5}}}, {"quantity": "the adsorption energy, in eV", "methods_and_checks": ["Plane-wave PAW DFT on slabs in the DFT code, with no zero-point terms. A learned potential proposed the structures, r²SCAN+rVV10 converged them, and any other method is a single point on those. This sort of step missed our check against measurements. Against 3 measured activation energies of hydrides' and HCl's sticking on Si(001) and Ge(001), with zero-point terms added and the lowest of our mechanisms for each, r²SCAN+rVV10 was off by 0.33 eV on average (98% of their mean size), and too low in each. On the same structures the error was 0.26 eV (77%) in HSE06-D3(BJ), 0.21 eV (62%) in rev-vdW-DF2, 0.19 eV (57%) in RPBE. An apparent activation energy of sticking is only a rough measure of the saddle's energy from the gas. RPBE has no dispersion term, so can put a state that dispersion binds, as it does a large adsorbed molecule, far too high. The methods' agreement is therefore also counted without it."], "members": [{"member": "Ge, at whichever two nearby dimer atoms give the lowest path (bare Ge and bare Ge)", "r²SCAN+rVV10": -0.49, "HSE06-D3(BJ)": -0.68, "rev-vdW-DF2": -0.42, "RPBE": 0.35}, {"member": "Si, at whichever two nearby dimer atoms give the lowest path (bare Si and bare Si)", "note": "Its own record lists a doubt.", "r²SCAN+rVV10": -0.39, "HSE06-D3(BJ)": -0.52, "rev-vdW-DF2": -0.39, "RPBE": 0.14}], "agreement": {"margin": 0.03, "all methods but RPBE": {"on_each_member's_sign": {"agree": 2, "disagree": 0}, "on_each_pair's_order": {"agree": 0, "disagree": 0, "too_close_to_tell": 1}}, "all methods": {"on_each_member's_sign": {"agree": 0, "disagree": 2}, "on_each_pair's_order": {"agree": 0, "disagree": 1}}, "HSE06-D3(BJ) against r²SCAN+rVV10": {"on_each_member's_sign": {"agree": 2, "disagree": 0}, "on_each_pair's_order": {"agree": 1, "disagree": 0}, "mean_difference": -0.16, "mean_absolute_difference_as_percent_of_the_mean_size": 36.4, "mean_absolute_difference_in_changes_between_members_as_percent_of_their_mean_size": 60.0}, "rev-vdW-DF2 against r²SCAN+rVV10": {"on_each_member's_sign": {"agree": 2, "disagree": 0}, "on_each_pair's_order": {"agree": 0, "disagree": 0, "too_close_to_tell": 1}, "mean_difference": 0.035, "mean_absolute_difference_as_percent_of_the_mean_size": 8.0, "mean_absolute_difference_in_changes_between_members_as_percent_of_their_mean_size": 70.0}, "RPBE against r²SCAN+rVV10": {"on_each_member's_sign": {"agree": 0, "disagree": 2}, "on_each_pair's_order": {"agree": 0, "disagree": 1}, "mean_difference": 0.685, "mean_absolute_difference_as_percent_of_the_mean_size": 155.7, "mean_absolute_difference_in_changes_between_members_as_percent_of_their_mean_size": 310.0}}}, {"quantity": "the reaction energy, in eV", "methods_and_checks": ["Plane-wave PAW DFT on slabs in the DFT code, with no zero-point terms. A learned potential proposed the structures, r²SCAN+rVV10 converged them, and any other method is a single point on those. This sort of step missed our check against measurements. Against 3 measured activation energies of hydrides' and HCl's sticking on Si(001) and Ge(001), with zero-point terms added and the lowest of our mechanisms for each, r²SCAN+rVV10 was off by 0.33 eV on average (98% of their mean size), and too low in each. On the same structures the error was 0.26 eV (77%) in HSE06-D3(BJ), 0.21 eV (62%) in rev-vdW-DF2, 0.19 eV (57%) in RPBE. An apparent activation energy of sticking is only a rough measure of the saddle's energy from the gas. RPBE has no dispersion term, so can put a state that dispersion binds, as it does a large adsorbed molecule, far too high. The methods' agreement is therefore also counted without it."], "members": [{"member": "Ge, at whichever two nearby dimer atoms give the lowest path (bare Ge and bare Ge)", "r²SCAN+rVV10": -1.64, "HSE06-D3(BJ)": -1.84, "rev-vdW-DF2": -1.37, "RPBE": -0.68}, {"member": "Si, at whichever two nearby dimer atoms give the lowest path (bare Si and bare Si)", "note": "Its own record lists a doubt.", "r²SCAN+rVV10": -2.47, "HSE06-D3(BJ)": -2.66, "rev-vdW-DF2": -2.32, "RPBE": -1.58}], "agreement": {"margin": 0.03, "all methods but RPBE": {"on_each_member's_sign": {"agree": 2, "disagree": 0}, "on_each_pair's_order": {"agree": 1, "disagree": 0}}, "all methods": {"on_each_member's_sign": {"agree": 2, "disagree": 0}, "on_each_pair's_order": {"agree": 1, "disagree": 0}}, "HSE06-D3(BJ) against r²SCAN+rVV10": {"on_each_member's_sign": {"agree": 2, "disagree": 0}, "on_each_pair's_order": {"agree": 1, "disagree": 0}, "mean_difference": -0.195, "mean_absolute_difference_as_percent_of_the_mean_size": 9.5, "mean_absolute_difference_in_changes_between_members_as_percent_of_their_mean_size": 1.2}, "rev-vdW-DF2 against r²SCAN+rVV10": {"on_each_member's_sign": {"agree": 2, "disagree": 0}, "on_each_pair's_order": {"agree": 1, "disagree": 0}, "mean_difference": 0.21, "mean_absolute_difference_as_percent_of_the_mean_size": 10.2, "mean_absolute_difference_in_changes_between_members_as_percent_of_their_mean_size": 14.5}, "RPBE against r²SCAN+rVV10": {"on_each_member's_sign": {"agree": 2, "disagree": 0}, "on_each_pair's_order": {"agree": 1, "disagree": 0}, "mean_difference": 0.925, "mean_absolute_difference_as_percent_of_the_mean_size": 45.0, "mean_absolute_difference_in_changes_between_members_as_percent_of_their_mean_size": 8.4}}}]}